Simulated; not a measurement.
{"formula": "HgSnS", "space_group": "P3m1", "property": "phonon spectrum", "method": {"name": "harmonic phonons by finite displacements in r²SCAN+rVV10", "program": "Our DFT code for the forces and phonopy 4.13 for the interpolation, with our own scripts for the force constants and sums", "known_error": "In our tests of r²SCAN, 11 of 136 crystals with a measured structure had an imaginary mode, and in 7 crystals whose lowest mode was at 20i to 73i cm⁻¹, VASP's lay within 9 cm⁻¹ of it."}, "notes": ["The force constants are from frozen waves at 8 distinct wavevectors, on a superlattice that is at least 12 Å across.", "The LO–TO splitting is from Born charges and ε∞ found by perturbation theory in our DFT code with r²SCAN.", "The optical frequencies at Γ are without the shift of the longitudinal modes.", "The zone's boundary is listed only where a wave doubles the cell.", "The dispersion's lines are in the reciprocal axes of the conventional cell, and run from Γ up to the wave that doubles the primitive cell. A point with * is interpolated, which is least sure for the lowest branches, and can make a real mode imaginary. At ζ = 0 the longitudinal modes have their shift for that direction.", "A negative frequency is an imaginary one.", "The values leave out spin–orbit coupling."], "caution": "Some of these results are doubtful; see the notes after them.", "values": {"has_imaginary_modes": true, "most_imaginary_frequency_cm-1": -19, "most_imaginary_at": "K", "highest_frequency_cm-1": 325, "optical_frequencies_at_gamma_cm-1": [24, 24, 48, 210, 210, 314], "highest_longitudinal_frequency_at_gamma_cm-1": 325, "frequencies_at_zone_boundary_cm-1": {"M": [-11, 13, 29, 62, 64, 83, 211, 254, 284], "L": [6, 9, 23, 60, 64, 90, 210, 259, 279], "A": [9, 9, 24, 24, 31, 43, 210, 210, 325]}, "dispersion_cm-1": {"(ζ, 0, 0)": {"ζ = 0": [0, 0, 0, 24, 24, 48, 210, 246, 314], "ζ = 1/8*": [-8, 12, 17, 38, 42, 55, 212, 249, 307], "ζ = 1/4*": [-9, 13, 26, 38, 56, 85, 215, 252, 294], "ζ = 3/8*": [-10, 13, 30, 48, 63, 92, 213, 252, 287], "ζ = 1/2": [-11, 13, 29, 62, 64, 83, 211, 254, 284]}, "(ζ, ζ, 0)": {"ζ = 0": [0, 0, 0, 24, 24, 48, 210, 246, 314], "ζ = 1/6": [-13, 13, 30, 37, 66, 87, 217, 252, 288], "ζ = 1/4*": [-16, -2, 30, 53, 79, 89, 225, 252, 270], "ζ = 1/3": [-19, -13, 31, 58, 75, 99, 237, 249, 257], "ζ = 1/2": [-11, 13, 29, 62, 64, 83, 211, 254, 284]}, "(0, 0, ζ)": {"ζ = 0": [0, 0, 0, 24, 24, 49, 210, 210, 325], "ζ = 1/8*": [4, 4, 11, 24, 24, 48, 210, 210, 325], "ζ = 1/4*": [7, 7, 20, 24, 24, 47, 210, 210, 325], "ζ = 3/8*": [9, 9, 24, 24, 28, 44, 210, 210, 325], "ζ = 1/2": [9, 9, 24, 24, 31, 43, 210, 210, 325]}}, "density_of_states": {"bin_width_cm-1": 20, "percent_of_modes": [12, 14, 11, 10, 9, 0, 0, 0, 0, 0, 8, 4, 11, 4, 5, 1, 0], "percent_imaginary": 10.4}, "mean_frequency_cm-1": null, "zero_point_energy_meV_per_atom": null, "vibrational_entropy_J_per_K_mol_atoms": null, "isochoric_heat_capacity_J_per_K_mol_atoms": null}, "structure": {"cell": {"a": 3.705, "c": 7.263}, "sites": [["Hg", "1a", 0, 0, 0], ["Sn", "1b", "1/3", "2/3", 0.4065], ["S", "1c", "2/3", "1/3", 0.6091]], "relaxed_in": "r²SCAN+rVV10", "starting_structure": "a calculated one from the Alexandria database"}, "ground_state": {"method": "r²SCAN+rVV10", "program": "our DFT code", "energy_above_hull_meV_per_atom": 133, "magnetic_order": "none"}, "repeats": [{"of": "harmonic phonons", "report": ["Where the record gives no value, any figure that this repeat has for it isn't a value either.", "VASP repeated the harmonic phonons with r²SCAN+rVV10, on our DFT code's structure, at all its wavevectors. The Born charges and ε∞ are our DFT code's.", "Stability of the harmonic phonons in r²SCAN+rVV10: there are imaginary modes at 5 of the 8 wavevectors that were calculated. The lowest mode is 19i cm⁻¹ at K. It has 83% of its kinetic energy on Hg and 13% on Sn, and moves the atoms mostly perpendicular to c. Hg moves furthest. So the crystal would distort at 0 K, unless zero-point motion prevents it. Heat can make such a structure stable, which harmonic phonons can't show.", "At Γ the optical modes are at 24 (×2), 49, 210 (×2) and 314 cm⁻¹. That is without the field of a longitudinal wave, with which the highest is 325 cm⁻¹. No mode elsewhere is higher.", "On the zone's boundary, where a wave doubles the cell, the lowest mode at each point is 11i cm⁻¹ at M, 7 cm⁻¹ at L and 9 cm⁻¹ at A.", "The following don't count as values, since they need every mode to be real. With every imaginary mode, which is 10.2% of all, taken as a real one of the same size, the sums over the zone give a mean frequency of 111 cm⁻¹, a zero-point energy of 20.7 meV per atom, and at 298 K an entropy of 55.9 and a heat capacity of 23.9 J/(K·mol of atoms). The lowest gap in the spectrum runs from 103 to 210 cm⁻¹.", "For this check both codes moved the atoms by about 0.025 Å, and not the first run's 0.003, so our test by energy that the electrons kept their state is looser. VASP's energy at rest isn't tested, since the codes' energies can't be compared.", "VASP repeated the forces on our DFT code's structure. VASP finds a mode of 19i cm⁻¹ at K, so it gives no value that needs every mode to be real."], "run_times": {"this_calculation": ["Our DFT code, r²SCAN+rVV10 single point, 6 runs (3 atoms, 648 k-points): 21 to 25 s each on 4 vCPUs (AMD EPYC), summing to 2.2 min.", "Our DFT code, r²SCAN+rVV10 single point, 31 runs: from 10 s (6 atoms, 324 k-points) to 42 s (18 atoms, 108 k-points) on 16 vCPUs (AMD EPYC), summing to 11 min.", "phonopy, phonon spectrum and thermal properties from given force constants (3 atoms): 1 s on 4 vCPUs (AMD EPYC)."]}}], "notes_on_the_results": {"notes": ["There are imaginary modes at 5 of the 8 wavevectors that were calculated. The lowest calculated mode is 19i cm⁻¹ at K. It has 83% of its kinetic energy on Hg and 12% on Sn, and moves the atoms mostly perpendicular to c. Hg moves furthest. So the crystal would probably distort at 0 K, unless zero-point motion prevents it. Heat can make such a structure stable, which harmonic phonons can't show.", "The sums over the modes don't count as values, since they need every mode to be real. With every imaginary mode, which is 10.4% of all, taken as a real one of the same size, the sums over the zone give a mean frequency of 111 cm⁻¹, a zero-point energy of 20.7 meV per atom, and at 298 K an entropy of 55.9 and a heat capacity of 23.9 J/(K·mol of atoms). The lowest gap in the spectrum runs from 103 to 210 cm⁻¹.", "The remaining notes are on the crystal's structure and ground state.", "Another structure of this formula, one from Alexandria in space group P2_1/m, lies 41 meV per atom below the crystal.", "In r²SCAN+rVV10, a gap as narrow as this crystal's is often half the real one, or less."]}, "run_times": {"this_property": ["Our DFT code, r²SCAN+rVV10 single point, 7 runs (3 atoms, 648 k-points): 20 to 28 s each on 4 vCPUs (AMD EPYC), summing to 2.7 min.", "Our DFT code, r²SCAN+rVV10 single point, 31 runs: from 10 s (6 atoms, 324 k-points) to 38 s (18 atoms, 108 k-points) on 16 vCPUs (AMD EPYC), summing to 11 min.", "Our DFT code, r²SCAN DFPT permittivity and Born charges with their ground state (3 atoms, 375 k-points, 882-point k-mesh for the density and further k-points of its own for the field's response): 45 s on 4 vCPUs (AMD EPYC).", "phonopy, phonon spectrum and thermal properties from given force constants (3 atoms): 2 s on 4 vCPUs (AMD EPYC).", "phonopy, phonon density of states from given force constants (3 atoms): 2 s on 4 vCPUs (AMD EPYC).", "phonopy, phonon dispersion from given force constants (3 atoms): 2 s on 4 vCPUs (AMD EPYC).", "Together these used 3.1 vCPU-hours."]}}